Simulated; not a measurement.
{"formula": "LaRhS", "space_group": "P-6m2", "property": "Bader charges", "method": {"name": "r²SCAN, with Bader's analysis of the density", "program": "our DFT code", "known_error": "In our tests on over 100 crystals, our DFT code's and VASP's mean charges of an element differed by 0.01 e in the median, and by about 0.3 e at most, in perchlorates, where our DFT code's match a calculation with all the electrons."}, "notes": ["A Bader charge is not an oxidation state: in a salt it's usually smaller, and in an alloy it also counts how the atoms share the space.", "Our own script averages the atoms' charges, and gives any maximum of the density on a bond between two like atoms of a non-metal or metalloid to those atoms.", "Electrons between the atoms, as in an electride, count as an atom's unless the density has a maximum there."], "values": {"mean_charges_e": {"La": 1.6, "Rh": -0.58, "S": -1.02}, "mean_basin_volumes_Å3": {"La": 20.1, "Rh": 19.9, "S": 19.6}}, "structure": {"cell": {"a": 4.228, "c": 3.849}, "sites": [["La", "1a", 0, 0, 0], ["Rh", "1d", "1/3", "2/3", 0.5], ["S", "1f", "2/3", "1/3", 0.5]], "relaxed_in": "r²SCAN", "starting_structure": "a calculated one from the Alexandria database"}, "ground_state": {"method": "r²SCAN", "program": "our DFT code", "energy_above_hull_meV_per_atom": 112, "magnetic_order": "none"}, "notes_on_the_results": {"notes": ["The remaining notes are on the crystal's structure and ground state.", "The crystal's relaxation began in space group P3m1 with 3 atoms in the primitive cell, and ended within 0.03 Å of the higher symmetry of space group P-6m2."]}, "run_times": {"this_property": ["Our DFT code, r²SCAN single point with Bader charges (3 atoms, 4,131 k-points): 30 s on 4 vCPUs (Intel Xeon)."]}}